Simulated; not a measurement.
{"formula": "Mo3Sn", "space_group": "Pm-3n", "property": "surface energy and work function", "of": {"face": "(1 1 1)", "terminations": ["3 Mo, with Sn at 0.74 Å beneath it as cut", "Sn, with 3 Mo at 0.73 Å beneath it as cut"]}, "method": {"name": "r²SCAN on a slab", "program": "dft", "known_error": "In our r²SCAN tests, work functions were 0.2 eV too low on average and up to 0.7 (37 faces of 16 crystals), and five elements' mean surface energies within 21% of measurement; compounds' are untested."}, "notes": ["The surface stress is rough: in our test on one face of a metal, it went from 0.8 to 1.9 N/m with the mesh and the thickness.", "The cut breaks 33.4 Mo–Mo (2.55 to 3.12 Å) and 26.7 Mo–Sn (2.85 Å) bonds per nm², for the two new faces together.", "The slab's two sides differ, so its energy and stress are their means, and any pair of numbers is in the order of the terminations.", "The slab is bare and stoichiometric. A learned potential (PET-OMat) chose its cut and starting positions, from which r²SCAN relaxed it, with its middle held. A reconstruction may have been missed, and no other thickness was tried.", "The values leave out spin–orbit coupling.", "The remaining notes are on the crystal's structure and ground state.", "r²SCAN puts grey tin, the reference for Sn, about 0.1 eV per atom too far below white tin, the metal (against the real difference in Mehl et al., arXiv:2010.07168). So a metal's formation energy can be about 0.1 eV too high for each Sn atom, as our fit to measured intermetallics also finds, with a wide scatter. That changes its energy above the hull only where elemental Sn is a competing phase."], "values": {"mean_surface_energy_J_per_m2": 2.63, "work_function_eV": [3.96, 4.44], "mean_tensile_surface_stress_averaged_over_directions_N_per_m": 2.3, "outer_atoms_move_out_from_slab_middle_A": [{"Mo": -0.28}, {"Sn": 0.09}]}, "structure": {"cell": {"a": 5.093}, "sites": [["Mo", "6c", 0.25, 0, 0.5], ["Sn", "2a", 0, 0, 0]], "relaxed_in": "r²SCAN", "starting_structure": "a calculated one from the Materials Project", "slab": {"atoms": 32, "thickness_A": 11.8, "surface_cell": {"a": 7.2, "b": 7.2, "gamma": 60.0}}}, "ground_state": {"method": "r²SCAN", "program": "dft", "energy_above_hull_meV_per_atom": 55, "magnetic_order": "none"}, "notes_on_the_results": {"notes": ["Another cut of this face gives 2.49 J/m².", "Another cut of this face gives 2.6 J/m²."]}, "run_times": {"this_property": ["The learned potential PET-OMat, first guess at the structure, which DFT may not use (8 atoms): 6 s on 4 vCPUs (Intel Xeon).", "The learned potential PET-OMat, screening and relaxations of candidate slabs, 3 runs (at most 112 atoms): from 35 s (1 face) to 2.3 min (8 faces) on 16 vCPUs, summing to 3.5 min.", "r²SCAN relaxation in a fixed cell, 7 runs (cell with vacuum): from 2.0 min (24 atoms, 40 k-points, 6 steps) to 28 min (64 atoms, 15 k-points, 8 steps) on 16 vCPUs, summing to 56 min.", "r²SCAN single point, 9 runs: from 17 s (16 atoms, 832 k-points) to 16 min (64 atoms, 40 k-points, cell with vacuum) on 16 vCPUs, summing to 29 min.", "r²SCAN single point, 3 runs (8 atoms): from 28 s (1,573 k-points) to 75 s (1,584 k-points) on 4 vCPUs (Intel Xeon), summing to 2.9 min.", "Together these used 24 vCPU-hours.", "These runs were for 7 cuts of its faces together."]}}